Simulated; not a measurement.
{"formula": "Ba2ZrTiO6", "space_group": "Fm-3m", "property": "core-level shift in X-ray photoemission", "of": {"line": "O 1s", "reference": "IrO₂, in space group 136"}, "method": {"name": "r²SCAN without spin–orbit coupling, with a core electron taken out of one atom in a supercell of 80 atoms, and the valence electrons relaxed (ΔSCF). Our own script subtracts the reference crystal's result", "program": "VASP 6.6.1, with our DFT code and pydefect 0.10.1 for a charged supercell's images", "known_error": "In our tests on 16 lines of oxides with a gap, 11 shifts were 0.4 to 1.5 eV above the measured ones, by 1.1 on average, and the others, which were Ti's and those of the narrow-gap Bi₂O₂Se, were up to 0.8 below them."}, "notes": ["The hole leaves the supercell charged. The screening part includes a correction of +0.39 eV for its periodic images, with the electrons' permittivity of 5.1 that our DFT code gives in r²SCAN.", "Counted from the valence band's top, as the known error's measurements of such crystals are too, a shift tells as much of that top as of the atom's charge. Counted from the Fermi level, as most spectra are, the line would lie higher by up to that top's real distance from the conduction band. The top is r²SCAN's, whose error differs between kinds of state, so a small shift between two crystals with unlike tops may be the functional's.", "A positive shift is a higher binding energy than the reference's. The initial-state part is from the level's depth in the ground state, and the screening part is positive where the hole is screened less well than in the reference. Satellites, vibrations and surfaces are left out.", "The level's depth is from the crystal's own cell, and the screening part from two runs of the supercell with the same settings, with the hole and without. There the hole's atom is a species of its own, and the others may have softer PAW files.", "The reference was calculated at its measured structure.", "The remaining notes are on the crystal's structure and ground state.", "The gap in r²SCAN is typically 20 to 30% too narrow, by our tests."], "values": {"binding_energy_from_the_valence_band_top_eV": 527.53, "binding_energy_shift_eV": -2.47, "initial_state_part_eV": -3.67, "screening_part_eV": 1.2, "counted_from": "the valence band's top", "reference_counted_from": "the Fermi level"}, "structure": {"cell": {"a": 8.191}, "sites": [["Ba", "8c", 0.25, 0.25, 0.25], ["Zr", "4a", 0, 0, 0], ["Ti", "4b", 0.5, 0.5, 0.5], ["O", "24e", 0.2573, 0, 0]], "relaxed_in": "r²SCAN", "starting_structure": "a calculated one from the Open Quantum Materials Database"}, "ground_state": {"method": "r²SCAN", "program": "our DFT code", "energy_above_hull_meV_per_atom": 1, "magnetic_order": "none"}, "run_times": {"this_property": ["Our DFT code, r²SCAN DFPT permittivity and Born charges with their ground state (10 atoms, 5×5×5 k-mesh, further k-points of its own for the field's response): 14 s on 4 vCPUs (AMD EPYC).", "pydefect, image-charge correction: 2 s on 4 vCPUs (Intel Xeon).", "Its runs, timed or not, include those on its reference."]}}